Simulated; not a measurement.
{"formula": "HfMoAl", "space_group": "Imma", "property": "optical response and colour of a metal", "method": {"name": "r²SCAN", "program": "dft", "known_error": "In our tests on 21 metals, its reflectance near 633 nm missed the measured one by 4 percentage points in the median, but by 19 to 28 in copper, TiN and AuAl₂, and in an earlier test by 38 in VN."}, "notes": ["The spectrum is that of independent particles, without local fields or spin–orbit coupling. The free electrons' damping isn't calculated, but taken as 0.1 eV. The transitions between bands are smeared by 0.1 eV, and their lifetimes, which would smooth peaks and dips, are left out.", "A reflectance is a flat surface's at normal incidence, and the colour is that of its mirror reflection in daylight. They and ε are means over polarisations. The film is free-standing and has that mean ε, and the sunlight is AM1.5G. The sphere is far smaller than the wavelength, and a value for a range is a mean over photon energy.", "The lowest plasmon is taken as the first energy at which ε₁ rises through zero with an ε₂ under 2, or under 5 if that zero is sharp. The strongest peak of energy loss can lie far higher. Over 8 eV ε₁ often grazes zero, so the plasmon can be many eV wide, and another zero could have counted. Its energy hasn't been tested against measurement."], "values": {"unscreened_plasma_energy_of_free_electrons_eV": 4.32, "least_unscreened_plasma_energy_over_polarisations_eV": 4.07, "polarisation_of_plasmon_and_onset": "along c", "lowest_plasmon_eV": 18.47, "interband_onset_eV": null, "reflectance_percent": {"450 nm": 57, "550 nm": 58, "633 nm": 59, "650 nm": 59}, "permittivity_at_633_nm": {"ε1": -3.6, "ε2": 24}, "interband_ε2": {"0.5 eV": 62, "0.75 eV": 40, "1 eV": 41, "1.25 eV": 42, "1.5 eV": 32, "2 eV": 23, "3 eV": 14, "5 eV": 7.3}, "plasmonic_quality_−ε1/ε2_at_633_nm": 0.15, "colour_CIELAB": {"L*": 81, "a*": 0, "b*": 1, "C*": 1}, "sunlight_absorbed_by_an_opaque_piece_percent": 38, "daylight_through_a_10_nm_film_percent": 20, "width_of_hyperbolic_range_eV": 0.0, "absorption_of_a_small_sphere_in_water_um2_per_um3": {"400 to 700 nm": 14, "700 to 1350 nm": 4.2}, "mean_interband_ε2_from_800_to_2500_nm": 42}, "structure": {"cell": {"a": 5.263, "b": 5.297, "c": 7.54}, "sites": [["Hf", "4e", 0, 0.25, 0.6196], ["Mo", "4c", 0.25, 0.25, 0.25], ["Al", "4a", 0, 0, 0]], "relaxed_in": "r²SCAN", "starting_structure": "a calculated one from the Open Quantum Materials Database"}, "ground_state": {"method": "r²SCAN", "program": "dft", "energy_above_hull_meV_per_atom": 13, "magnetic_order": "none"}, "notes_on_the_results": {"notes": ["The free electrons' plasma energy is 4.32 eV (4.3 along a, 4.1 along b and 4.6 along c). The plasmon is given for light polarised along c, where the crystal conducts best. That polarisation's ε₁ first rises through zero at 0.90 eV, but with an ε₂ of 39 that is too damped to count as a plasmon. The lowest zero that is sharp, or has little loss, is the plasmon at 18.47 eV.", "For light polarised along c, the ε₂ of the transitions between bands is already over 1 at 0.3 eV, the lowest energy that is looked at, so no onset is given. A clear window, in which it stays under 1 just above the plasmon, is looked for only where the plasmon lies under 5 eV.", "At 633 nm, by axis, ε is 0.90 + 20i along a, −3.4 + 25i along b and −8.3 + 26i along c. Depending on the polarisation, it reflects 53% along a, 60% along b and 64% along c, a contrast of 11 points.", "The absorption of a small sphere of it in water has no strong, clear peak between 0.5 and 5 eV, but rises to 69 μm² per μm³ by 5 eV. The sphere's plasmon needs ε₁ near −3.5 and a small ε₂.", "From 5.65 eV to 7.26 eV, ε₁ is negative for one polarisation and positive for another, and that is the widest of several such stretches. But to count as hyperbolic it has to be larger in size than ε₂ in both, and no such range is 0.05 eV wide. Within that stretch it comes nearest at 5.99 eV, where ε is −0.53 + 7.5i along a, −1.2 + 5.8i along b and 1.1 + 5.3i along c."]}, "run_times": {"this_property": ["r²SCAN single point with independent-particle optics (6 atoms, 8×8×8 k-mesh, 97 bands, k·p interpolation between the k-points): 77 s on 4 vCPUs (AMD EPYC)."]}}